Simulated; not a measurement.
{"formula": "Cs2KPdF6", "space_group": "I4/mmm", "property": "refractive index and optical absorption", "method": {"name": "r²SCAN by independent particles, moved to HSE06's gap, without excitons, local fields, phonons or spin–orbit coupling", "program": "dft", "known_error": "We have no test on magnets, and in our tests on 54 other crystals with direct gaps over 1.2 eV, it missed the refractive index measured below the gap by 3% on average."}, "notes": ["The onsets share the error of HSE06's gap. In our one test on a magnet of a 4d or 5d metal HSE06's gap was about 2 eV wider than the measured one, and in 44 magnetic insulators of 3d metals it missed by 0.7 eV on average.", "The remaining notes are on the crystal's structure and ground state.", "r²SCAN can choose the wrong magnetic order, or give one to a crystal that really has none."], "caution": "Some of these results are doubtful; see the notes after them.", "values": {"refractive_index_at_long_wavelengths": 1.58, "electronic_permittivity": 2.49, "refractive_index_at_589_nm": 1.6, "refractive_index_at_589_nm_by_polarisation": {"across c": 1.6, "along c": 1.59}, "birefringence_at_long_wavelengths": 0.016, "birefringence_at_589_nm": 0.01, "abbe_number": 37, "onset_of_direct_absorption_at_1_per_μm_eV": 3.45, "onset_above_band_gap_eV": 0.53, "onset_of_direct_absorption_at_10_per_μm_eV": 6.05, "direct_absorption_at_589_nm_per_μm": 0, "efficiency_of_an_ideal_solar_cell_0.5_μm_thick_by_direct_absorption_percent": 1.0}, "structure": {"cell": {"a": 6.364, "c": 9.437}, "sites": [["Cs", "4d", 0, 0.5, 0.25], ["K", "2a", 0, 0, 0], ["Pd", "2b", 0, 0, 0.5], ["F", "4e", 0, 0, 0.2684], ["F", "8h", 0.2816, 0.2816, 0]], "relaxed_in": "r²SCAN", "starting_structure": "a calculated one from the Materials Project"}, "ground_state": {"method": "r²SCAN", "program": "dft", "energy_above_hull_meV_per_atom": 0, "magnetic_order": "antiferromagnetic"}, "notes_on_the_results": {"notes": ["Every transition is moved up by 1.77 eV, which makes the least direct gap 2.93 eV, as in HSE06. That is also its band gap, to within 0.02 eV.", "The transition across r²SCAN's least direct gap is forbidden or nearly so: its Kane energy 2|p|²/m is under 0.01 eV. No transition at that point up to 3.0 eV higher has a mean Kane energy of 1 eV.", "Direct absorption that is under 1 per μm, but can still matter in a thick piece, begins at the least direct gap of 2.93 eV.", "Some polarisation reaches 1 per μm at 2.93 eV, but from 2.99 to 3.44 eV none does, and only at 3.47 eV do they all. By axis, it is first reached at 3.46 eV across c and 2.94 eV along c. In between, the strongest absorption falls back to 0.00 per μm, at 3.18 eV.", "Up to 10 eV, the mean ε₂, smoothed by 0.1 eV, has peaks of 0.24 at 3.5 eV, 3.4 at 6.1 eV, 3.8 at 7.4 eV and 3.8 at 7.9 eV.", "Sunlight (AM1.5G) offers 2.3 mA/cm² above the band gap of 2.92 eV, of which a film 500 nm thick on a mirror, with no reflection at its front, absorbs 0.4. With only the radiative loss of a perfect absorber with that gap, a film's efficiency would be 1.0%. That is as uncertain as the absorption near the edge.", "The shift exceeds the gap that it corrects, so the strength of the absorption near the edge is uncertain. Where that absorption is strong, the index is uncertain too, even at long wavelengths. In a magnet one shift for all transitions is crude, and those within an ion's own shell, which colour many such crystals, are missing.", "The order of its spins splits polarisations that the given structure makes alike, so the spread of the onsets is unsure, and the birefringence may owe something to that order.", "A weaker band lies below the main absorption, and the onset at 1 per μm may be either's.", "The remaining notes are on the crystal's structure and ground state.", "Learned potentials relaxed some other structures of this formula and put them higher, and DFT didn't calculate them, so one may still be lower.", "Without a U, the gap in r²SCAN of a compound with moments on an open d shell can be several times too narrow."]}, "run_times": {"this_property": ["HSE06 single point with band energies (20 atoms, 24 k-points, bands at 4 k-points, spin-polarised): 48 s on 16 vCPUs (AMD EPYC).", "r²SCAN single point with independent-particle optics (20 atoms, 108 k-points, 172 bands, k·p interpolation between the k-points, spin-polarised): 68 s on 16 vCPUs (AMD EPYC).", "r²SCAN single point with independent-particle optics (20 atoms, 108 k-points, 1 k-point for the optics, 38 empty bands, spin-polarised): 25 s on 16 vCPUs (AMD EPYC).", "Together these used 38 vCPU-minutes."]}}